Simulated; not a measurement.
{"step": "Al(CH3)3* → Al(CH3)2* + CH3*", "covered_by": "(EtCp)*, 4 in the cell, or 2.5 a nm²", "abbreviations": {"EtCp": "ethylcyclopentadienyl, C7H9"}, "face": "RuAl(100)", "about": "Part of a network of reactions for the thermal atomic layer deposition of RuAl on itself. The slab was cut from the crystal at rev-vdW-DF2's lattice (a = 2.993 Å), and is 8.8 Å thick, with its lowest 57% of atoms held and Al outermost. In rev-vdW-DF2 it had the lowest surface energy of 8 endings of 5 low-index faces that aren't polar, each in its smallest cell, at chemical potentials midway between those of the film's equilibria with its two neighbouring solids. In rev-vdW-DF2's tests of this slab with Cl, CO and an adatom, a finer k-mesh than the energies' moved an energy of adsorption by up to 0.02 eV (0.9%), a wider cell (where the site was the same) by 0.02 eV (0.9%), and more held layers by 0.02 eV (1.2%), where the percentages are of those energies' mean size.", "method": "Plane-wave PAW DFT in our DFT code. rev-vdW-DF2 made the structures and vibrations, from starts that learned potentials proposed, and r²SCAN+rVV10, optB88-vdW and RPBE are single points on those structures. optB88-vdW is close kin to rev-vdW-DF2, so their agreement shows little. RPBE has no dispersion, so it binds large fragments too weakly, to the slab and to each other. A star marks what is adsorbed. Energies are electronic, with no zero-point energy unless they say so. PET-MAD ran with D3 dispersion. The slab is Al72Ru54, with its lowest 72 atoms held, in a cell of 1.61 nm² by 27.5 Å, with a dipole correction. Its k-mesh is 2×2 shifted for structures and 3×3 for energies, which are extrapolated from a Gaussian smearing of 0.2 eV. Each energy had a search for lower electronic states. rev-vdW-DF2's also tested for a magnet, and the other methods have spin only where it found one. In a bond or a structure the slab's atoms are marked (s) and the layer's (l), and z is from the slab's highest atom under the layer alone. Atoms count as bonded within 1.22 times the sum of their covalent radii plus 0.1 Å, and hollows of different stacking aren't told apart. Wavenumbers are with the slab held still, so by the reduced mass the stretch of a bond to one of its atoms is too low, by up to about half where that atom is much the lighter. The layer is held still too, so the stretch of a heavy atom's bond to one of its light atoms can be several times too low. The layer's copies are spectators, and whatever the equation names is added to them. Every structure has that same count, which stay whole on the slab but are arranged anew, and its energy is taken against the layer alone, as its own search arranged it, which needn't be the lowest way. What is added can squeeze the spectators into the rest of a small cell, which can cost more than on a wide face at this coverage. Only a metal atom that is added, bare or in a complex, may bond to spectators, and not if one of its ligands is their like. Any other bond to one counts as another species, and so as another step. Whether such a layer would form, or last at a process's temperature, isn't tested here. Each reactant and product is at its lowest found, in a cell of its own with the whole layer. But Al(CH3)3* was sought by landing the free molecule, so a lower form may lie behind a barrier. A path may pass through such a form, and the values still count from the given one.", "the_layer_alone_in_rev-vdW-DF2": {"copies_by_their_bonds": {"C to 1 Al": 4}}, "search": "The learned potential PET-MAD began 18 scans and 40 guesses with the bonds half made, tried tops in 64 further arrangements of the spectators, and refined the lowest. Another search began from a low pose of Al(CH3)3* that DFT had relaxed. DFT tried only the lowest few paths, and a lower one may exist. Moves between sites, of the spectators too, are taken to be faster than the step.", "known_errors": ["Against 15 barriers of small molecules on Ru, Rh, Ir and NiAl, derived from measurements (three are those of functionals that match molecular beams, one of them RPBE), the mean absolute error was 0.41 eV (46% of the mean size) in rev-vdW-DF2, 0.50 (55%) in r²SCAN+rVV10, 0.35 (39%) in optB88-vdW and 0.16 (18%) in RPBE. On average rev-vdW-DF2 put the 7 from the gas 0.56 eV (77%) too low, the 5 splittings on the surface 0.29 eV (31%) too low and the 3 recombinations 0.28 eV (22%) too high. In rev-vdW-DF2, 29 differences between them of over 0.2 eV (0.87 on average) were 58% off, and 86% had the right sign. So rev-vdW-DF2 missed our pass mark (0.2 eV and 25%, with differences under 50% off and 85% right in sign). RPBE met it. Trends between faces are barely tested. No measured case had a halogen, a precursor or a large ligand, or was on Mo or a silicide.", "In all 26 whole reactions that were checked against tabulated enthalpies (of metal halides, carbonyls and RuO₄), all four methods put the way from the gaseous precursor to the film too far uphill, by a mean 1.6 to 1.9 eV a molecule (47% to 57% of the mean size). Their spread doesn't show this error, and how it's shared among the steps is unknown.", "That check is of clean faces. Among spectators only two values were checked, water's binding among O on Ru and CO's barrier to burning among O on Rh (with 0.44 of a layer, against the measured 0.5), and the mean absolute error was 0.18 eV (20% of the mean size) in rev-vdW-DF2, 0.33 (37%) in r²SCAN+rVV10, 0.18 (21%) in optB88-vdW and 0.27 (30%) in RPBE. These are too few for a pass.", "A lower arrangement may exist. A fragment that is no step's reactant has seldom had such a start.", "Of 161 random states and tops on covered faces, a search twice as long from another seed found one lower by over 0.1 eV for 29 (18%), by 1.12 eV at most, and only a higher one for 25. It found one for 1 of the 2 that had none.", "In 14 random cases with no spin in the narrower cells, VASP's r²SCAN+rVV10 gave the saddles' heights over their two ends within 0.008 eV of this program's on average (1.0% of their mean size), and 0.04 eV at worst."], "outcome": "The top is a saddle that was converged on DFT's forces, with a negative curvature along its mode. DFT relaxations from its two sides gave the structures before and after it. Those could stop at 0.05 eV/Å, so either may be a shelf and no true minimum.", "top_above_the_reactants_eV": {"covered": {"rev-vdW-DF2": 0.83, "r²SCAN+rVV10": 0.81, "optB88-vdW": 0.94, "RPBE": 1.89, "range": "1.08 eV, 97% of their mean size (0.13 eV without RPBE)"}, "clean": {"rev-vdW-DF2": 0.95, "r²SCAN+rVV10": 1.13, "optB88-vdW": 0.91, "RPBE": 0.85}}, "top_above_the_free_molecule_eV": {"covered": {"rev-vdW-DF2": 0.13, "r²SCAN+rVV10": 0.02, "optB88-vdW": 0.08, "RPBE": 2.2, "range": "2.18 eV, 359% of their mean size (0.11 eV without RPBE)", "signs": "too near zero to tell"}, "clean": {"rev-vdW-DF2": -0.54, "r²SCAN+rVV10": -0.58, "optB88-vdW": -0.56, "RPBE": 0.3}}, "top_above_the_products_eV": {"covered": {"rev-vdW-DF2": 0.32, "r²SCAN+rVV10": 0.15, "optB88-vdW": 0.34, "RPBE": 0.09, "range": "0.25 eV, 111% of their mean size (0.19 eV without RPBE)"}, "clean": {"rev-vdW-DF2": 0.51, "r²SCAN+rVV10": 0.49, "optB88-vdW": 0.54, "RPBE": 0.61}}, "reaction_energy_eV": {"covered": {"rev-vdW-DF2": 0.5, "r²SCAN+rVV10": 0.65, "optB88-vdW": 0.6, "RPBE": 1.8, "range": "1.30 eV, 146% of their mean size (0.15 eV without RPBE)", "signs": "agree"}, "clean": {"rev-vdW-DF2": 0.43, "r²SCAN+rVV10": 0.63, "optB88-vdW": 0.37, "RPBE": 0.24}}, "rise_of_the_top_from_the_clean_face_eV": {"rev-vdW-DF2": 0.67, "r²SCAN+rVV10": 0.6, "optB88-vdW": 0.64, "RPBE": 1.9, "range": "1.30 eV, 136% of their mean size (0.07 eV without RPBE)", "signs": "agree"}, "rates": {"about": "By transition-state theory, at kT/h over the highest in free energy of the top and the two sides, with no tunnelling, diffusion or count of equivalent paths. Where two fragments meet, a constant is per site, and is to be multiplied by both coverages. The adsorbate's atoms vibrate harmonically on a rigid slab, with imaginary modes and those under 50 cm⁻¹ raised to that, which understates the entropy of what is loosely bound. They leave out the layer's own vibrations and the entropy of its arrangements.", "°C": [200, 300, 400], "forward": {"rev-vdW-DF2_zero_point_change_to_the_top_eV": 0.03, "rev-vdW-DF2_prefactor_over_the_top_at_300_°C_per_s": "2.0e+10", "log10_rate_constant_per_s": {"rev-vdW-DF2": [1.2, 2.8, 3.8], "r²SCAN+rVV10": [1.4, 2.9, 4.0], "optB88-vdW": [0.0, 1.7, 3.0], "RPBE": [-10.1, -6.6, -4.1], "range": [11.5, 9.5, 8.1], "range_without_RPBE": [1.4, 1.2, 1.0]}}, "backward": {"rev-vdW-DF2_zero_point_change_to_the_top_eV": 0.01, "rev-vdW-DF2_prefactor_over_the_top_at_300_°C_per_s": "1.7e+12", "log10_rate_constant_per_s": {"rev-vdW-DF2": [8.7, 9.3, 9.7], "r²SCAN+rVV10": [10.5, 10.8, 11.0], "optB88-vdW": [8.5, 9.1, 9.6], "RPBE": [11.2, 11.4, 11.5], "range": [2.7, 2.3, 1.9], "range_without_RPBE": [2.0, 1.7, 1.4]}}, "from_the_gas": {"about": "Of an ideal gas that is trapped at every collision, and then either leaves or takes this step, on 15 sites a nm². It assumes a free way to where the path begins, which may be a ready hole in the layer, so the real chance may be orders of magnitude lower.", "collisions_per_site_and_s_at_10_Pa": [9500.0, 8600.0, 8000.0], "log10_chance_per_collision_if_the_way_in_is_free": {"rev-vdW-DF2": [-9.6, -9.1, -8.8], "r²SCAN+rVV10": [-8.4, -8.1, -7.9], "optB88-vdW": [-9.0, -8.6, -8.4], "RPBE": [-31.6, -27.3, -24.2], "range": [23.2, 19.2, 16.3], "range_without_RPBE": [1.2, 1.0, 0.9]}}}, "in_rev-vdW-DF2": {"apart": {"Al(CH3)3*": "it lies clear of the slab", "Al(CH3)2*": "Al to 3 Al and 1 Ru; C to 1 Al; Al to a spectator's C", "CH3*": "C to 1 Al"}, "along_the_path": {"before": {"eV_against_the_top_on_the_structures_mesh": -0.04, "parting_Al1–C2_Å": 2.23, "bonded": "Al to 4 Al and 1 Ru; C to 1 Al (×2)"}, "top": {"eV_against_the_top_on_the_structures_mesh": 0.0, "parting_Al1–C2_Å": 2.59, "bonded": "Al to 4 Al and 1 Ru; C to 1 Al (×2)"}, "after": {"eV_against_the_top_on_the_structures_mesh": -0.04, "parting_Al1–C2_Å": 3.04, "bonded": "Al to 4 Al and 1 Ru; C to 1 Al; Al to a spectator's C"}}, "at_the_top": {"bonds_to_the_slab_Å": {"Al1–Al(s)": [2.68, 2.71, 2.77, 2.86], "Al1–Ru(s)": [2.69], "C2–Al(s)": [2.07], "C6–Al(s)": [2.55]}, "own_bonds_Å": {"Al1–C6": 2.06, "Al1–C10": 2.01}, "bader_charge_e": -0.28, "bader_charges_e": {"Al1": 2.03, "C2": -0.75, "C6": -0.78, "C10": -0.68}, "work_function_eV": {"the_layer_alone": 3.54, "with_it": 3.61}, "wavenumbers_cm-1": "71 112 144 155 177 194 217 231 272 279 289 314 405 477 513 559 579 603 635 659 689 1162 1173 1181 1389 1390 1397 1402 1417 1421 2890 2899 2936 2943 2954 2997 3017 3022 3088", "to_the_nearest_spectators_Å": ["H3–H(l) 1.92", "H12–H(l) 1.98", "H4–H(l) 2.07"], "structure_Å": "Al1 0.00 0.00 1.54; C2 -0.02 -2.52 2.15; H3 -1.02 -2.58 2.57; H4 0.59 -1.96 2.88; H5 0.39 -3.54 2.18; C6 1.86 0.14 2.41; H7 2.66 -0.62 2.26; H8 2.33 1.13 2.38; H9 1.53 -0.03 3.46; C10 -1.56 0.00 2.80; H11 -1.24 -0.50 3.73; H12 -1.89 1.02 3.07; H13 -2.46 -0.56 2.47; Ru(s) -0.06 -0.15 -1.15; Al(s) 2.15 -0.12 -0.11; Al(s) -2.28 -0.14 -0.19; Al(s) -0.05 -2.36 0.08; Al(s) -0.08 2.12 -0.11; H(l) -2.92 -2.68 2.87; H(l) -3.65 1.51 2.30; H(l) 2.49 -2.76 2.59"}}, "notes": ["Al(CH3)3* is bound differently on the clean face (Al to 4 Al and 1 Ru; C to 1 Al (×2)), so the two faces' values are of unlike states.", "Some of the clean face's values are from a cell of another width.", "In RPBE the reactant lies above the free molecule at this structure, so barriers and rates from that state mean little there."], "doubts": ["The barrier to getting through the layer from the gas has no estimate here, and may be what limits this step.", "Some of these results are doubtful; see the notes after them."], "notes_on_the_results": {"doubts": ["In rev-vdW-DF2 1 of 5 starts of Al(CH3)2* didn't stay as they were. The lowest of those bonded to a spectator, or changed or pushed off one, 0.02 eV above the given state.", "On a rigid slab the saddle has no imaginary mode, so its lowest one is left out of the rates."]}, "run_times": ["a search for a fragment's layers with the learned potential PET-MAD (302 atoms): 15,722 s on 16 vCPUs (Intel Xeon).", "anneals by molecular dynamics, and relaxations with a learned potential, and not DFT (190 atoms): 72 s on one shared H100.", "relaxations with a learned potential, and not DFT (190 atoms): 4 s on one shared H100.", "rev-vdW-DF2 relaxation of a slab in our DFT code, 5 runs (190 atoms): 545 to 1,588 s each on 16 vCPUs (AMD EPYC, Intel Xeon).", "rev-vdW-DF2 single point on a slab in our DFT code, with a search for lower electronic states, 3 runs (190 atoms): 68 to 1,295 s each on 16 vCPUs (AMD EPYC, Intel Xeon).", "a search for a fragment's poses with the learned potential PET-MAD (139 atoms): 931 s on 16 vCPUs (AMD EPYC).", "a search for a step's saddles with the learned potential PET-MAD, 3 runs (139 to 203 atoms): 4,604 to 6,902 s each on 16 vCPUs (AMD EPYC, Intel Xeon).", "a search for a fragment's poses among spectators with the learned potential PET-MAD (203 atoms): 4,322 s on 16 vCPUs (AMD EPYC).", "rev-vdW-DF2 search for a saddle and its ends in our DFT code, with the learned potential PET-MAD choosing the steps, 2 runs (203 atoms): 1,186 to 3,071 s each on 16 vCPUs (AMD EPYC).", "r²SCAN+rVV10 single point on a slab in our DFT code, with a search for lower electronic states (190 atoms): 511 s on 16 vCPUs (Intel Xeon).", "optB88-vdW single point on a slab in our DFT code, with a search for lower electronic states (190 atoms): 79 s on 16 vCPUs (AMD EPYC).", "RPBE single point on a slab in our DFT code, with a search for lower electronic states (190 atoms): 75 s on 16 vCPUs (AMD EPYC).", "rev-vdW-DF2 single point on a slab in our DFT code, with a search for lower electronic states (203 atoms): 237 s on 32 vCPUs (AMD EPYC).", "r²SCAN+rVV10 single point on a slab in our DFT code, with a search for lower electronic states (203 atoms): 166 s on 32 vCPUs (AMD EPYC).", "optB88-vdW single point on a slab in our DFT code, with a search for lower electronic states (203 atoms): 48 s on 32 vCPUs (AMD EPYC).", "RPBE single point on a slab in our DFT code, with a search for lower electronic states (203 atoms): 50 s on 32 vCPUs (AMD EPYC).", "rev-vdW-DF2 force constants of an adsorbate by finite differences in our DFT code, 3 runs (203 atoms): 640 to 992 s each on 16 vCPUs (AMD EPYC, Intel Xeon)."]}